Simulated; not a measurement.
{"formula": "Cu3NbSe4", "space_group": "P-43m", "property": "a U for most anions' p and metals' d shells, and the gap", "method": {"name": "ACBN0, starting from the crystal as relaxed in r²SCAN", "program": "Octopus 16.4; Quantum ESPRESSO 7.5", "run_in": "PBEsol+U by ACBN0", "as_run": ["Octopus calculated a U, less its J, for each shell below, from its own orbitals and occupations by ACBN0, self-consistently in PBEsol, without spin or spin–orbit coupling and with no atom moved."], "by_quantity": ["band gap: PBEsol with ACBN0's U's"], "in_general": "ACBN0 gives most anions' p shells and most metals' filled or filling d shells a U, from their Hartree–Fock energy, self-consistently in PBEsol without spin–orbit coupling. Its orbitals aren't orthogonalised, which can change gaps by 1 eV. A magnet starts from its ground state's order, and its orbitals' states aren't searched. On 67 crystals, four magnetic, our tests missed measured gaps by 0.5 eV on average, and by up to 2.4. Octopus calculates the U's and the bands, and Quantum ESPRESSO checks the gap with the same U's. Our own scripts read the gaps from them."}, "notes": ["Octopus calculated a U, less its J, for each shell below, from its own orbitals and occupations by ACBN0, self-consistently in PBEsol, without spin or spin–orbit coupling and with no atom moved.", "Hubbard U: Cu 3d 10.97, Nb 4d 0.42 and Se 4p 1.95 eV. No other shell gets one. A state counts towards a U by its share on that shell, so the U is smaller, often by half, where the shell's band mixes with another.", "The band edges were sought on the k-mesh, and at the ground state's own edges and nearest valleys."], "values": {"band_gap_by_ACBN0_in_eV": 1.68, "mean_U_of_the_most_electronegative_anion's_p_shell_by_ACBN0_in_eV": 2.0}, "structure": {"cell": {"a": 5.663}, "sites": [["Cu", "3c", 0, 0.5, 0.5], ["Nb", "1b", 0.5, 0.5, 0.5], ["Se", "4e", 0.2505, 0.2505, 0.2505]], "relaxed_in": "r²SCAN", "starting_structure": "a calculated one from the Materials Project"}, "notes_on_the_results": {"notes": ["Band gap: those U's give 1.68 eV (Quantum ESPRESSO, which checks it, gives 1.71 eV). It is indirect, and the least direct one is 2.24 eV. In plain PBEsol, on the same structure, the gap is 1.33 eV."]}, "run_times": {"this_calculation": ["Octopus, PBEsol ACBN0 self-consistent DFT+U ground state with a second run without U (8 atoms, 4×4×4 k-mesh, 34×34×34 real-space grid): 27 min on 16 vCPUs (Intel Xeon)."]}}